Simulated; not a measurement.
{"reaction": "In(C5Me5) → In + C5Me5", "what": "Loss of C5Me5 from (pentamethylcyclopentadienyl)indium as a radical, in the gas", "ligands": {"C5Me5": "pentamethylcyclopentadienyl"}, "about": "Each species is calculated as one uncharged molecule in vacuum, in its lowest form found, whatever its form in a real solid, liquid or vapour. Molecules are chosen to fill series, and some have never been made.", "series": ["Loss of C5Me5 from M(C5Me5) as a radical, in the gas", "Loss of X from InX as a radical, in the gas"], "method": {"program": "The DFT code, in Gaussian basis sets, with all electrons and scalar relativity (X2C).", "structures": "Shapes, conformers and spins were searched with the learned potential OrbMol-v2. The lowest few of each spin were then relaxed in PBE0-D3(BJ), which also gave the harmonic vibrations. That used x2c-TZVPPall on C and H, and the energies' basis on other atoms.", "energies": "Single points on those structures, each with a search for lower electronic states, in x2c-TZVPPall (quadruple zeta from K on) with added diffuse functions, and with no counterpoise correction. Open shells are unrestricted, and so is a singlet where that lowers it. Each species has the spin that is lowest in ωB97M-V, which is the main method. ωB97M(2) is a double hybrid.", "CCSD(T)": "On restricted Hartree–Fock orbitals, in x2c-TZVPPall, plus MP2's change on going to x2c-QZVPPall with added diffuse functions. Hf to Hg instead have cc-pwCVTZ-PP and cc-pwCVQZ-PP, with core potentials. The valence is correlated, with any shells just under it, and the rest is frozen. It isn't extrapolated to a complete basis.", "thermal_terms": "An ideal gas at 1 bar, of rigid rotors with PBE0-D3(BJ)'s unscaled harmonic vibrations. The entropy of modes under about 100 cm⁻¹ is damped by Grimme's formula. Only one conformer counts, so entropies and free energies of floppy molecules are rough. All the methods share these terms, and the spin–orbit shift.", "charges_and_bond_orders": "Intrinsic charges and spin populations come from the DFT code's own form of intrinsic atomic orbitals, and bond orders are Wiberg–Mayer indices in similar orbitals.", "spin_orbit_coupling": "Only degenerate radicals' first-order lowering is counted, from their PBE0 orbitals, or for a free atom from the DFT code's built-in PBE atom."}, "check_against_measurements": "This reaction counts as unchecked, as the check had too few cases like it. On 36 measured main-group bond enthalpies (nearly all to H, halogens or alkyls, and none of them to Ga or In), ωB97M-V is off by a mean of 10 kJ/mol (3.1%), and passes the marks that were set beforehand.", "check_of_the_search": "Of 139 random reactions that were searched again, with 2.5 times the effort and other random starts, 0 of 263 species and 2 of 32 saddles came out over 4 kJ/mol lower. The largest fall in a barrier was 41 kJ/mol (13%). The reaction enthalpies moved by a mean of 0.1 kJ/mol (0.04%). That leaves out 1 whose repeat hadn't ended.", "doubts": ["In has a degenerate ground state, whose spin–orbit lowering (about 19 kJ/mol to first order) is treated only roughly, and may be missed in part or wholly. Every method shares that error."], "products_less_reactants": {"enthalpy_at_298_K_kJ_per_mol": {"ωB97M-V": 272.1, "PBE0-D3(BJ)": 264.9, "r²SCAN-D4": 262.3, "ωB97M(2)": 289.8, "CCSD(T)": 284.2}, "agreement": "The 5 values agree on its sign. They span 27 kJ/mol, or 10% of ωB97M-V's.", "its_parts_kJ_per_mol": {"ωB97M-V electronic energy": 297.5, "spin–orbit shift": -18.9, "PBE0-D3(BJ) zero-point energy": -9.5, "heating to 298 K": 2.9}, "PBE0-D3(BJ)_entropy_at_298_K_J_per_mol_K": 139, "ωB97M-V_Gibbs_energy_at_1_bar_kJ_per_mol": {"298 K": 231, "500 K": 203, "700 K": 175}, "D3(BJ)_dispersion's_part_of_PBE0's_value_kJ_per_mol": 11.7}, "the_broken_bond_in_PBE0-D3(BJ)": {"ligand": "C5Me5", "binds": "by 5 of its 5 possible donor atoms", "distances_Å": {"In–C": [2.586, 2.586, 2.586, 2.586, 2.586]}, "sum_of_those_bonds'_orders": 1.14, "ligand's_intrinsic_charge_e": -0.34, "ligand's_Bader_charge_e": -0.5, "electronic_energy_to_part_the_unrelaxed_fragments_kJ_per_mol": 315, "their_relaxation_afterwards_kJ_per_mol": {"the rest": 0, "the ligand": -25}}, "ceilings_on_the_rate": {"method": "A rough ceiling, as no path was searched: the equilibrium constant, times the rate at which the two products would rejoin if every collision of hard spheres 5 Å across did so, and at most kT/h. A barrier to rejoining, a change of spin or the need to line up makes the real rate lower, perhaps by powers of ten. It's the forward rate alone, in the high-pressure limit, so a small molecule at a reactor's pressure can be far slower, and a surface far faster. The rates aren't checked against measurements, and an error of 10 kJ/mol changes one 8-fold at 300 °C. The methods share their entropies, whose error can be tenfold too, and isn't in the spread.", "200 °C": {"log10_of_the_rate_per_s": {"ωB97M-V": -13.1, "PBE0-D3(BJ)": -12.3, "r²SCAN-D4": -12.0, "ωB97M(2)": -15.0, "CCSD(T)": -14.4}, "spread_across_methods_in_powers_of_ten": 3.0, "in_ωB97M-V": {"set_by": "the products' parting", "ΔH_kJ_per_mol": 272, "log10_of_the_prefactor_of_exp(−ΔH/RT)_per_s": 17.0}}, "300 °C": {"log10_of_the_rate_per_s": {"ωB97M-V": -7.9, "PBE0-D3(BJ)": -7.2, "r²SCAN-D4": -7.0, "ωB97M(2)": -9.5, "CCSD(T)": -9.0}, "spread_across_methods_in_powers_of_ten": 2.5, "in_ωB97M-V": {"set_by": "the products' parting", "ΔH_kJ_per_mol": 273, "log10_of_the_prefactor_of_exp(−ΔH/RT)_per_s": 16.9}}, "400 °C": {"log10_of_the_rate_per_s": {"ωB97M-V": -4.3, "PBE0-D3(BJ)": -3.7, "r²SCAN-D4": -3.5, "ωB97M(2)": -5.6, "CCSD(T)": -5.2}, "spread_across_methods_in_powers_of_ten": 2.1, "in_ωB97M-V": {"set_by": "the products' parting", "ΔH_kJ_per_mol": 273, "log10_of_the_prefactor_of_exp(−ΔH/RT)_per_s": 16.9}}}, "species": [{"species": "In(C5Me5)", "name": "(pentamethylcyclopentadienyl)indium", "formula": "C10H15In", "spin": "singlet", "spins_tried": ["singlet", "triplet"], "starts_relaxed": {"by the learned potential": 30, "by DFT, until clearly higher": 2}, "in_PBE0-D3(BJ)": {"bonds_to_the_centre": [{"ligand": "C5Me5", "count": 1, "binds": "by 5 of its 5 possible donor atoms", "distances_Å": {"In–C": [2.586, 2.586, 2.586, 2.586, 2.586]}, "sum_of_those_bonds'_orders": 1.14, "ligand's_intrinsic_charge_e": -0.34}], "centre's_charge_e": {"intrinsic": 0.34, "Bader": 0.5}, "dipole_moment_D": 0.14, "highest_filled_level_eV": -5.74, "orbital_gap_eV": 5.17, "zero_point_energy_kJ_per_mol": 580.0, "entropy_at_298_K_J_per_mol_K": 474, "strongest_harmonic_infrared_bands_[cm⁻¹,km/mol]": [[299, 86], [1473, 48], [3031, 254], [3094, 50], [3125, 83]], "atoms_Å": "In 0.000 0.000 0.000; C 3.345 0.016 -1.347; C 2.251 -0.897 -0.902; C 2.105 -1.449 0.399; C 3.018 -1.217 1.556; C 1.009 -2.352 0.371; C 0.572 -3.232 1.494; C 0.478 -2.358 -0.947; C -0.612 -3.247 -1.446; C 1.246 -1.459 -1.734; C 1.102 -1.239 -3.202; H 4.216 -0.550 -1.695; H 3.030 0.656 -2.172; H 3.687 0.664 -0.539; H 2.502 -1.330 2.510; H 3.850 -1.929 1.553; H 3.454 -0.216 1.535; H 1.112 -4.185 1.484; H -0.492 -3.467 1.437; H 0.755 -2.771 2.466; H -0.212 -4.201 -1.805; H -1.338 -3.478 -0.665; H -1.156 -2.794 -2.277; H 1.426 -0.240 -3.498; H 0.069 -1.360 -3.532; H 1.706 -1.954 -3.771"}}, {"species": "In", "name": "indium atom", "formula": "In", "spin": "doublet", "⟨S²⟩_in_ωB97M-V": 0.753, "spins_tried": ["doublet", "quartet"], "in_PBE0-D3(BJ)": {"centre's_intrinsic_spin_population": 1.0, "dipole_moment_D": 0.0, "highest_filled_level_eV": -3.6, "orbital_gap_eV": 1.68, "zero_point_energy_kJ_per_mol": 0.0, "entropy_at_298_K_J_per_mol_K": 174, "atoms_Å": "In 0.000 0.000 0.000"}}, {"species": "C5Me5", "name": "pentamethylcyclopentadienyl radical", "formula": "C10H15", "smiles": "C[C]1C(C)=C(C)C(C)=C1C", "spin": "doublet", "⟨S²⟩_in_ωB97M-V": 0.767}], "run_times": ["search over shapes, conformers and spins, with the learned potential OrbMol-v2, 2 runs (25 to 26 atoms): 55 to 92 s each on 4 vCPUs (AMD EPYC).", "PBE0-D3(BJ) relaxations and vibrations, in the DFT code (26 atoms): 379 s on 16 vCPUs (AMD EPYC).", "single points in four functionals, with PBE0's charges and bond orders, in the DFT code (26 atoms): 169 s on 16 vCPUs (AMD EPYC).", "PBE0-D3(BJ) relaxations and vibrations, in the DFT code (1 atoms): 20 s on 4 vCPUs (AMD EPYC).", "single points in four functionals, with PBE0's charges and bond orders, in the DFT code (1 atoms): 30 s on 4 vCPUs (AMD EPYC).", "PBE0-D3(BJ) relaxations and vibrations, in the DFT code (25 atoms): 180 s on 8 vCPUs (AMD EPYC).", "single points in four functionals, with PBE0's charges and bond orders, in the DFT code (25 atoms): 133 s on 8 vCPUs (AMD EPYC).", "PBE0 single points without and with spin–orbit coupling, in the DFT code, 2 runs (25 to 26 atoms): 33 to 63 s each on 8 vCPUs (AMD EPYC).", "CCSD(T) in a triple-zeta basis, and MP2 in a quadruple-zeta one, in the DFT code, 2 runs (25 to 26 atoms): 39 to 71 s each on one H200.", "PBE0 single points without and with spin–orbit coupling, in the DFT code (1 atoms): 10 s on 4 vCPUs (AMD EPYC).", "CCSD(T) in a triple-zeta basis, and MP2 in a quadruple-zeta one, in the DFT code (1 atoms): 14 s on 4 vCPUs (AMD EPYC).", "PBE0-D3(BJ) single points of the two unrelaxed fragments, in the DFT code (25 atoms): 18 s on 8 vCPUs (AMD EPYC)."]}